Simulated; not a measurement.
{"formula": "NiCu", "space_group": "P4/mmm", "property": "dilute substitutional solute", "of": {"solute": "Mn"}, "method": {"name": "r²SCAN supercell, relaxed in a fixed cell and corrected for its strain", "program": "our DFT code", "known_error": "In pure non-magnetic metals, plain r²SCAN missed 22 measured heats of solution by 0.13 eV on average and up to 0.5, 32 changes of volume by 0.6 Å³ and up to 3.8, with transition metals' the worst, and 18 bindings with a vacancy by 0.07 eV and up to 0.2, and all three heats at saturation were 0.3 to 0.7 eV too high; no compound was checked; no magnet was checked in this functional."}, "notes": ["One atom of Mn took the place of one of Cu or Ni in a ferromagnetic supercell of 64 atoms that repeats every 9.9 Å, and the atoms were relaxed in the fixed cell. Each of two unlike sites was calculated.", "No site between the atoms was calculated. Each relaxation kept its starting symmetry, so a lower form with less would have been missed. Zero-point motion and the entropy of vibrations are left out."], "caution": "Some of these results are doubtful; see the notes after them.", "values": {"replaces": "Cu", "heat_of_solution_from_its_element_eV": -0.78, "chemical_potential_of_the_replaced_atom_for_that_heat_from_its_element_eV": 0.0, "heat_of_solution_at_saturation_eV": 0.03, "change_of_volume_Å3_per_solute_atom": 2.2, "solute_moment_μB": 3.5}, "structure": {"cell": {"a": 2.484, "c": 3.531}, "sites": [["Ni", "1a", 0, 0, 0], ["Cu", "1d", 0.5, 0.5, 0.5]], "relaxed_in": "r²SCAN", "starting_structure": "an ordered model of a disordered alloy, made by putting other elements into a structure from the Materials Project or the Crystallography Open Database and relaxing it with the learned potential PET-OMat"}, "ground_state": {"method": "r²SCAN", "program": "our DFT code", "energy_above_hull_meV_per_atom": 80, "magnetic_order": "ferromagnetic"}, "repeats": [{"of": "a solute", "report": ["Mn as a solute, by VASP in r²SCAN, with the atoms where our DFT code left them, and our DFT code's values in brackets: its heat of solution is −0.79 eV (−0.78), its heat at saturation is 0.02 eV (0.03) and it changes the volume by 2.0 Å³ (2.2).", "Only the sites that gave those values were repeated. The repeat keeps the first calculation's atoms and supercell, so it doesn't show whether a lower form was missed, or test the supercell's size. It takes the first calculation's corrections for finer k-points and for the cell's swelling, its bulk modulus, and its chemical potentials as counted from the elements."], "run_times": {"this_calculation": ["Our DFT code, r²SCAN single point (2 atoms, 864 k-points, spin-polarised): 7 s on 4 vCPUs (AMD EPYC)."]}}], "notes_on_the_results": {"notes": ["Its heat of solution on Cu is −0.78 eV, counted from antiferromagnetic δ-Mn (space group Im-3m, lower in r²SCAN than its usual form), so dissolving it gives off heat. That is for the growth of the host that favours the solute most, with a chemical potential, counted from the element at 0 K, of 0.00 eV for Cu, in equilibrium with elemental Ni. It would be −0.58 eV on Ni, in the growth that favours each. At saturation the heat on Cu is 0.03 eV, with chemical potentials, counted from the elements at 0 K, of −0.81 eV for Mn and 0.00 eV for Cu, in equilibrium with elemental Cu and solid MnNi₃ from the Materials Project. The higher that is, the less dissolves. The host lies 80 meV per atom above its competing phases, which set the chemical potentials. Its own atoms' are on average that much higher, and one element's may be several times that, which would shift the heats.", "Relaxing moves the nearest atoms: 4 Cu by 0.03 Å outwards on average; 8 Ni by under 0.01 Å on average. By the cell's stress and the host's bulk modulus, each atom of Mn would swell the crystal by 2.2 Å³, or 20% of a mean atom's volume. The Mn has a moment of 3.53 μB, along the host's. It changes the crystal's net moment by +3.87 μB.", "The real host may have no moments, and any that they induce on the solute would then be false too.", "The remaining notes are on the crystal's structure and ground state.", "Another structure of this formula, one from the Materials Project in space group R-3m, lies 41 meV per atom below the crystal.", "DFT often gives a metal weak moments that the real one lacks, so this one's may not be real."]}, "run_times": {"this_property": ["Our DFT code, r²SCAN single point, 3 runs (2 atoms, 6,400 k-points, spin-polarised): 20 to 24 s each on 4 vCPUs (AMD EPYC), summing to 64 s.", "Our DFT code, r²SCAN single point, 6 runs (64 atoms, spin-polarised): from 49 s (3×3×3 k-mesh) to 4.5 min (200 k-points) on 16 vCPUs (AMD EPYC), summing to 12 min.", "Our DFT code, r²SCAN relaxation in a fixed cell, 4 runs (64 atoms, 3×3×3 k-mesh, spin-polarised, 4 steps): 62 to 99 s each on 16 vCPUs (AMD EPYC), summing to 5.5 min.", "Its runs, timed or not, include those on the perfect crystal, but not any shared ones behind its elements' energies and its competing phases."]}}